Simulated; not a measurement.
{"formula": "Rb2Te", "space_group": "Pnma", "property": "spin–orbit splittings at the band edges", "method": {"name": "r²SCAN with spin–orbit coupling", "program": "dft", "known_error": "In our tests on 11 semiconductors with no atom heavier than tellurium, r²SCAN's split-off energies were typically 5% under the measured ones (in Carrier and Wei, arXiv:cond-mat/0403409), while its gaps are usually too narrow, and its spin splittings have had only one test against measurement (Sakano et al., arXiv:1205.3005)."}, "notes": ["The bands, and so the gap, were made self-consistent with spin–orbit coupling, with no atom moved.", "The crystal has an inversion, which with time reversal keeps every level twofold, so no band's spins are split.", "The remaining notes are on the crystal's structure and ground state.", "The gap in r²SCAN+rVV10 is typically 20 to 30% too narrow, by our tests.", "With spin–orbit coupling a gap in r²SCAN+rVV10 is usually too narrow, so it needn't be nearer the real one than the gap without."], "values": {"r²SCAN_gap_without_the_coupling_eV": 2.34, "r²SCAN_gap_with_the_coupling_eV": 2.19, "valence_top_at": "Γ", "conduction_bottom_at": "Γ", "valence_spin_splitting_meV": 0, "valence_spin_splitting_coefficient_α_eV_Å": 0, "conduction_spin_splitting_meV": 0, "conduction_spin_splitting_coefficient_α_eV_Å": 0}, "measured": ["Measured on Rb2Te (phase not stated): band gap 3.3 eV."], "structure": {"cell": {"a": 8.861, "b": 5.542, "c": 10.986}, "sites": [["Rb", "4c", 0.0311, 0.25, 0.1794], ["Rb", "4c", 0.1536, 0.25, 0.5713], ["Te", "4c", 0.2467, 0.25, 0.8849]], "relaxed_in": "r²SCAN+rVV10", "starting_structure": "a calculated one from the Open Quantum Materials Database"}, "ground_state": {"method": "r²SCAN+rVV10", "program": "dft", "energy_above_hull_meV_per_atom": 0, "magnetic_order": "none"}, "notes_on_the_results": {"notes": ["Without the coupling, neither edge is a threefold level that lies clear of the other bands, so no split-off energy is given."]}, "run_times": {"this_property": ["r²SCAN single point, 2 runs (12 atoms): 11 s (24 k-points) and 22 s (90 k-points) on 4 vCPUs (AMD EPYC).", "r²SCAN single point with band energies (12 atoms, 24 k-points, bands at 58 k-points): 10 s on 16 vCPUs (AMD EPYC).", "r²SCAN single point with band energies (12 atoms, 24 k-points, bands at 4 k-points): 13 s on 4 vCPUs (AMD EPYC).", "r²SCAN+SOC single point with band energies (12 atoms, 24 k-points, with a search for the band edges over many further k-points): 17 s on 16 vCPUs (AMD EPYC).", "Together these used 10 vCPU-minutes."]}}